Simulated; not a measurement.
{"formula": "Mg6Rh2Cu", "space_group": "P-3m1", "property": "orbital make-up of the electronic states", "method": {"name": "r²SCAN, with Löwdin's projections of the states", "program": "our DFT code", "known_error": "In our tests on 61 crystals, our DFT code and VASP agreed within 0.05 eV on a centre and 1 point on a share nine times in ten, but another choice of orbitals often changes a share by 10 to 60% of itself, and typically moves a centre by 0.1 eV, or by 0.3 for an early metal's d and 0.7 for a metal's p."}, "notes": ["Our DFT code projects the states on free atoms' orbitals, made orthogonal by Löwdin's method, and our own script averages over energy, so counts and shares are approximate.", "A shell's centre is the mean energy of the middle 80% of its filled states, over all its element's atoms, and its marks are the means around their 10% and 90% points. Its count includes its share of the bonds, so a formally empty shell has one too.", "Energies are from the Fermi level, and states are counted down to −12 eV. A shell may have gaps between its marks, so its centre is a mean and needn't be a level. Weight in a distant band can pull a mark far out, and the centre too.", "Densities of states are of both spins, and are converged to about 5%, except beside narrow peaks and in dips. Those at the Fermi level are averaged over about 0.1 eV, so beside a steep edge they take in its tail."], "caution": "Some of these results are doubtful; see the notes after them.", "values": {"filled_shells": {"Rh 4d": {"electrons_per_atom": 9.0, "centre_eV": -2.13, "lower_mark_eV": -3.4, "upper_mark_eV": -1.2}, "Cu 3d": {"electrons_per_atom": 9.9, "centre_eV": -3.3, "lower_mark_eV": -3.8, "upper_mark_eV": -2.5}}, "states_at_the_fermi_level_per_eV_per_atom": 0.47, "mean_states_per_eV_per_atom_in_ranges_from_the_fermi_level": {"−1.5 to 0 eV": 0.39, "−0.3 to 0 eV": 0.4, "0 to 0.3 eV": 0.42, "0 to 1.5 eV": 0.33}, "shares_at_the_fermi_level_percent": {"Rh 4d": 31, "Cu 3d": 2, "the rest": 67}, "states_at_the_fermi_level_per_eV_per_atom_of_its_element": {"Rh 4d": 0.66, "Cu 3d": 0.088}}, "structure": {"cell": {"a": 4.525, "c": 8.44}, "sites": [["Mg", "2c", 0, 0, 0.2993], ["Mg", "2d", "1/3", "2/3", 0.093], ["Mg", "2d", "1/3", "2/3", 0.4374], ["Rh", "2d", "1/3", "2/3", 0.7644], ["Cu", "1a", 0, 0, 0]], "relaxed_in": "r²SCAN", "starting_structure": "a calculated one from the Alexandria database"}, "ground_state": {"method": "r²SCAN", "program": "our DFT code", "energy_above_hull_meV_per_atom": 60, "magnetic_order": "none"}, "notes_on_the_results": {"notes": ["Within 1.5 eV of the Fermi level the density of states, per eV and atom and averaged over about 0.1 eV, is highest (1.14) at the lower end of that range. Within 1.5 eV of the Fermi level it is lowest (0.23) at +1.20 eV.", "The rest of the states lies in shells that aren't named, such as most elements' outer s, or in no orbital, as between the atoms. At the Fermi level it is so large that the named shells are a poor description. Most metals' empty p shells aren't projected on, so their neighbours' counts and shares take in part of that weight."]}, "run_times": {"this_property": ["Our DFT code, r²SCAN single point with density of states (9 atoms, 405 k-points, 2,312-point k-mesh for the density of states): 18 s on 16 vCPUs (Intel Xeon)."]}}